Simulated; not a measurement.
{"formula": "MnP2S8", "space_group": "P-1", "property": "band gap and magnetic moments under pressure", "method": {"name": "r²SCAN+rVV10, from cells of slightly less and more volume with the shape and atoms relaxed, at 0 K", "program": "dft", "known_error": "In our tests of r²SCAN on nine mostly stiff crystals without moments, the gap's dE/d ln V was on average 1.0 eV from the measured one and its dE/dP 7 meV per GPa, though a soft crystal's error per GPa can be many times that, and those tests say nothing of a magnet's slopes."}, "notes": ["Its molecules, chains or layers are only weakly bound to one another, so the modulus, and any slope per GPa, is rough.", "The remaining notes are on the crystal's structure and ground state.", "Without a U, the gap in r²SCAN+rVV10 of a compound with moments on an open d shell can be several times too narrow.", "r²SCAN+rVV10 can choose the wrong magnetic order, or give one to a crystal that really has none."], "caution": "Some of these results are doubtful; see the notes after them.", "structure": {"cell": {"a": 5.628, "b": 6.019, "c": 7.242, "alpha": 96.81, "beta": 91.58, "gamma": 95.76}, "sites": [["Mn", "1a", 0, 0, 0], ["P", "2i", 0.4368, 0.1882, 0.2319], ["S", "2i", 0.2035, 0.7962, 0.7539], ["S", "2i", 0.2331, 0.8913, 0.2405], ["S", "2i", 0.2807, 0.3138, 0.0144], ["S", "2i", 0.3652, 0.3627, 0.4913]], "relaxed_in": "r²SCAN+rVV10", "starting_structure": "a calculated one from the Alexandria database"}, "values": {"gap_slope_with_pressure_meV_per_GPa": 47.4, "gap_slope_with_log_volume_eV": -0.78, "least_direct_gap_slope_with_log_volume_eV": -1.28, "log_moment_slope_with_log_volume": 0.29, "hydrostatic_bulk_modulus_GPa": 16.5}, "ground_state": {"method": "r²SCAN+rVV10", "program": "dft", "energy_above_hull_meV_per_atom": 61, "band_gap_eV": 0.69, "magnetic_order": "antiferromagnetic"}, "notes_on_the_results": {"notes": ["With 2% less and more volume (steps of 0.02 in ln V), and the shape and atoms relaxed, in the same magnetic order, the pressure changes by +0.37 and −0.29 GPa, which is a bulk modulus of 16.5 GPa. Each 1% of volume changes a by 0.11%, b by 0.58% and c by 0.41%, and the angles too.", "The r²SCAN+rVV10 gap changes by +17 meV when squeezed and by −14 meV when stretched, so dE/d ln V is −0.78 eV and dE/dP is 47.4 meV per GPa.", "The least direct gap changes by +24 meV when squeezed and by −27 meV when stretched, so its dE/d ln V is −1.28 eV and its dE/dP is 78.1 meV per GPa.", "The integral of the spin density's size, which is 0.37 μB per atom, changes by −0.58% when squeezed and by +0.57% when stretched, so d ln m/d ln V is 0.29.", "A slope of under 1 eV in the volume is within the method's error, so even its sign is unsure.", "The remaining notes are on the crystal's structure and ground state.", "The crystal's relaxation began in space group C2/m with 11 atoms in the primitive cell, and didn't keep that symmetry."]}, "run_times": {"this_property": ["r²SCAN+rVV10 relaxation in a fixed cell, 9 runs (22 atoms, 90 k-points, spin-polarised): from 31 s (1 step) to 3.6 min (7 steps) on 16 vCPUs (Intel Xeon), summing to 15 min.", "r²SCAN+rVV10 single point with band energies, 3 runs (22 atoms, 90 k-points, spin-polarised): from 28 s to 96 s (both of those: bands at 39 k-points) on 16 vCPUs (Intel Xeon), summing to 2.6 min.", "Together these used 4.6 vCPU-hours."]}}